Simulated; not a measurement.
{"formula": "AlTi4N3", "space_group": "P6_3/mmc", "property": "the optical frequencies, with the atoms that move in each", "method": {"name": "lattice dynamics at Γ, starting from the crystal as relaxed in rev-vdW-DF2", "program": "VASP 6.6.1", "run_in": "rev-vdW-DF2", "as_run": ["VASP calculated the vibrations at Γ from displacements in rev-vdW-DF2, for the relaxed crystal."], "in_general": "The harmonic frequencies at the zone centre of the primitive cell are calculated in the ground state's own method and magnetic order, for a metal or an insulator. They leave out the longitudinal shift, anharmonicity and the rest of the zone, so they can't show that a crystal is stable. Against 15 or more crystals' measurements, r²SCAN's and HSE06's highest frequency was typically 2 or 3% off, more if soft. Our DFT code gives the force constants, or VASP the forces on displaced atoms, from which our own scripts take them. The scripts impose the crystal's symmetry and the acoustic sum rule, and find the modes."}, "notes": ["VASP calculated the vibrations at Γ from displacements in rev-vdW-DF2, for the relaxed crystal."], "values": {"lowest_optical_vibration_at_Γ_in_cm⁻¹": 69, "highest_vibration_at_Γ_without_the_longitudinal_shift_in_cm⁻¹": 611}, "structure": {"cell": {"a": 2.979, "c": 23.364}, "sites": [["Al", "2c", "1/3", "2/3", 0.25], ["Ti", "4e", 0, 0, 0.1542], ["Ti", "4f", "1/3", "2/3", 0.0537], ["N", "2a", 0, 0, 0], ["N", "4f", "1/3", "2/3", 0.6055]], "relaxed_in": "rev-vdW-DF2", "starting_structure": "a measured one from the Crystallography Open Database"}, "notes_on_the_results": {"notes": ["Optical vibrations at Γ in cm⁻¹, each with the element that has the largest share of its kinetic energy: 69 (×2, 81% Ti), 99 (×2, 61% Ti), 104 (81% Ti), 142 (×2, 88% Ti), 155 (66% Ti), 159 (×2, 68% Al), 183 (×2, 64% Al), 211 (×2, 96% Ti), 216 (×2, 76% Ti), 222 (88% Ti), 236 (×2, 100% Ti), 236 (×2, 94% Ti), 275 (51% Al), 330 (62% Al), 344 (96% Ti), 375 (60% Ti), 399 (100% Ti), 408 (87% Ti), 505 (×2, 89% N), 505 (×2, 89% N), 562 (83% N), 562 (83% N), 575 (88% N), 576 (88% N), 580 (×2, 88% N), 582 (×2, 88% N), 592 (×2, 88% N), 593 (×2, 88% N), 604 (94% N), 611 (94% N).", "Each element's frequency in cm⁻¹, if one of its atoms moved in every primitive cell, all in step, with the other atoms held, as a root mean square over sites and directions: Al 222, Ti 272 and N 537. That leaves out the forces between an atom and its own copies, the nearest 3.0 Å away, so an atom that moved alone could be far faster. The root mean square of all the frequencies at Γ, with the three acoustic ones as zero, is 389 cm⁻¹."]}, "run_times": {"this_calculation": ["VASP, rev-vdW-DF2 forces in one displaced cell for Γ phonons, 12 runs (16 atoms, 867 k-points): 7.7 to 24 min each on 16 vCPUs, summing to 3.6 h."]}}